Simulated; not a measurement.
{"formula": "La2AgAl7", "space_group": "P-4m2", "property": "relaxed structure and formation energy", "method": {"name": "r²SCAN", "program": "dft", "known_error": "On alloys and other crystals with few anions or none in our tests, it missed measured formation enthalpies by 0.05 eV per atom and volumes by 1.5% on average. Its competing phases and elements may have used any of our builds. Put on one zero, their energies agreed within 0.13 meV per atom in nine of ten, but about one magnetic run in fifty ended in another state."}, "notes": ["A learned potential took the relaxation's first steps, and DFT finished it. No distortion of lower symmetry was looked for, except any that an order of spins or orbitals brings, so the crystal may be unstable against one.", "The hull is built from a list of measured and predicted phases of these elements, in the same method. Most of those were relaxed by a learned potential and then loosely by DFT, which in a few left the potential's cell as it was.", "In our tests the cohesive energies of 22 transition metals missed by 0.4 eV per atom on average, and a compound carries its elements' errors in proportion.", "The states at the Fermi level are averaged over about 0.1 eV.", "A label such as Al1 counts that element's sites, in the structure's order.", "The formation energy is relative to double hcp La, fcc Ag and fcc Al."], "values": {"formation_energy_eV_per_atom": -0.423, "energy_above_hull_meV_per_atom": 12, "cohesive_energy_eV_per_atom": 4.01, "band_gap_eV": 0.0, "states_at_fermi_level_per_eV_per_atom": 0.27, "unenhanced_sommerfeld_coefficient_mJ_per_K2_per_mol_of_atoms": 0.63, "density_g_per_cm3": 4.51, "volume_Å3_per_atom": 21.14, "magnetic_order": "none", "dimensions_of_bonding": 3, "is_polar": false, "nearest_neighbours_Å": {"Al–Al": 2.55, "Ag–Al": 2.63, "La–Al": 3.32}, "neighbours": {"La": "14 Al at 3.32 to 3.55 Å and 2 Ag at 3.55 Å", "Ag": "8 Al (4 at 2.63 and 4 at 3.09 Å) and 4 La at 3.55 Å [distorted cuboctahedron]", "Al1": "4 Al at 2.63 Å, 4 Ag at 3.09 Å and 4 La at 3.55 Å [distorted cuboctahedron]", "Al2 and Al3": "8 Al (4 at 2.66 and 4 at 3.09 Å) and 4 La at 3.50 Å [distorted cuboctahedron]", "Al4": "5 Al (1 at 2.55 and 4 at 2.66 Å) and 4 La at 3.32 Å", "Al5": "3 Al (1 at 2.55 and 2 at 2.63 Å), 2 Ag at 2.63 Å and 4 La at 3.37 Å"}, "lowest_mixture_of_other_formulas": [{"formula": "LaAgAl3", "space_group": "Cmcm", "share_of_atoms": 0.5, "formation_energy_eV_per_atom": -0.469, "structure_is_from": "Alexandria"}, {"formula": "La3Al11", "space_group": "Immm", "share_of_atoms": 0.467, "formation_energy_eV_per_atom": -0.414, "structure_is_from": "the Materials Project"}, {"formula": "Al", "share_of_atoms": 0.033}], "energy_above_that_mixture_meV_per_atom": 5}, "structure": {"cell": {"a": 4.37, "c": 11.068}, "sites": [["La", "2g", 0, 0.5, 0.2529], ["Ag", "1a", 0, 0, 0], ["Al", "1b", 0.5, 0.5, 0], ["Al", "1c", 0.5, 0.5, 0.5], ["Al", "1d", 0, 0, 0.5], ["Al", "2g", 0, 0.5, 0.6367], ["Al", "2g", 0, 0.5, 0.8675]], "relaxed_in": "r²SCAN", "before_relaxation": {"source": "a calculated one from the Open Quantum Materials Database", "space_group": "P-4m2", "cell": {"a": 4.37, "c": 11.097}, "sites": [["La", "2g", 0, 0.5, 0.2527], ["Ag", "1a", 0, 0, 0], ["Al", "1b", 0.5, 0.5, 0], ["Al", "1c", 0.5, 0.5, 0.5], ["Al", "1d", 0, 0, 0.5], ["Al", "2g", 0, 0.5, 0.6371], ["Al", "2g", 0, 0.5, 0.8667]]}}, "notes_on_the_results": {"notes": ["The crystal lies 12 meV per atom above another structure of this formula, one built by analogy with a form of La₂CuAl₇, in space group P4mm. That structure has a formation energy of −0.435 eV per atom and 21.2 Å³ per atom, and is listed with 10 atoms in its primitive cell. On its own mesh of k-points, that structure's gap is zero in r²SCAN.", "No lower state came from starting with parallel spins.", "It has no gap, as the valence and conduction bands overlap, by at least 0.40 eV."]}, "run_times": {"relaxation_and_ground_state": ["The learned potential PET-MAD, first guess at the structure, which DFT may not use (10 atoms): 19 s on 4 vCPUs (AMD EPYC).", "r²SCAN single point, 5 runs (10 atoms): from 10 s (144 k-points, light settings) to 21 s (144 k-points, spin-polarised, light settings) on 4 vCPUs, summing to 81 s.", "r²SCAN relaxation, 2 runs (10 atoms, 5 steps): 6 s (196 k-points) and 9 s (384 k-points) on 16 vCPUs (AMD EPYC).", "r²SCAN single point with band energies, 2 runs (10 atoms, 200 k-points): 11 s (bands at 121 k-points) and 29 s (bands at 355 k-points) on 16 vCPUs.", "r²SCAN single point with band energies, 2 runs (10 atoms, 200 k-points): 13 s (bands at 11 k-points) and 19 s (bands at 46 k-points) on 4 vCPUs (AMD EPYC).", "Together these used 23 vCPU-minutes."]}}